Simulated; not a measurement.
{"formula": "Na3Ce2USe6", "space_group": "C2/m", "property": "refractive index and optical absorption", "method": {"name": "r²SCAN+rVV10 by independent particles, moved to HSE06's gap, without excitons, local fields, phonons or spin–orbit coupling", "program": "dft", "known_error": "We have no test on magnets, and in our tests on 54 other crystals with direct gaps over 1.2 eV, it missed the refractive index measured below the gap by 3% on average."}, "notes": ["Spin–orbit coupling, which is left out, splits a partly filled f shell, and may change the gap and this spectrum markedly.", "The onsets share the error of HSE06's gap. We have no test on such magnets, and in our tests on four magnetic dioxides of actinides HSE06 missed the measured gap by 0.3 eV on average.", "Coordinates of k are in the reciprocal axes of the conventional cell.", "The remaining notes are on the crystal's structure and ground state.", "r²SCAN leaves the 4f electron of trivalent Ce at the Fermi level, which can make an insulator a metal. A partly filled 4f shell has several states in r²SCAN, and a calculation can end in one that is up to 0.1 eV per atom above the lowest.", "A partly filled 5f shell has several states in r²SCAN, and a calculation can end in one that is up to 0.1 eV per atom above the lowest, with another gap and another ranking of the magnetic orders.", "The ground state's moments on uranium are the spins alone, without the orbital moments that spin–orbit coupling brings. The real moments on uranium, and their order, may be quite different, or they may vanish.", "r²SCAN puts the filled 5f levels of uranium too high and the empty ones too low, so the real gap may be much wider than r²SCAN's.", "With spin–orbit coupling a gap in r²SCAN+rVV10 is usually too narrow, so it needn't be nearer the real one than the gap without.", "r²SCAN+rVV10 can choose the wrong magnetic order, or give one to a crystal that really has none."], "caution": "Some of these results are doubtful; see the notes after them.", "structure": {"cell": {"a": 7.404, "b": 12.824, "c": 7.296, "beta": 109.77}, "sites": [["Na", "2a", 0, 0, 0], ["Na", "4g", 0, 0.3325, 0], ["Ce", "4h", 0, 0.1666, 0.5], ["U", "2d", 0, 0.5, 0.5], ["Se", "4i", 0.2499, 0, 0.7403], ["Se", "8j", 0.2453, 0.3349, 0.7405]], "relaxed_in": "r²SCAN+rVV10", "starting_structure": "a calculated one from the Alexandria database"}, "values": {"refractive_index_at_long_wavelengths": 2.57, "electronic_permittivity": 6.6, "refractive_index_at_589_nm": 2.31, "refractive_index_at_589_nm_by_polarisation": {"along b": 2.29, "along a": 2.31, "perpendicular to the ab plane": 2.35}, "birefringence_at_long_wavelengths": 0.414, "birefringence_at_589_nm": 0.056, "abbe_number": null, "onset_of_direct_absorption_at_1_per_μm_eV": 1.14, "onset_above_band_gap_eV": 0.05, "onset_of_direct_absorption_at_10_per_μm_eV": 1.42, "direct_absorption_at_589_nm_per_μm": 6.3, "efficiency_of_an_ideal_solar_cell_0.5_μm_thick_by_direct_absorption_percent": 30.5}, "ground_state": {"method": "r²SCAN+rVV10", "program": "dft", "energy_above_hull_meV_per_atom": 1, "magnetic_order": "ferromagnetic", "kind_of_order_is_decided_in_this_method": false}, "notes_on_the_results": {"notes": ["Every transition is moved up by 0.68 eV, which makes the least direct gap 1.13 eV, as in HSE06. The band gap in HSE06 is 1.09 eV, and without phonons nothing is absorbed between the two.", "The transition across r²SCAN+rVV10's least direct gap, at the zone-boundary point k = (0, 1, 0), is weak: its Kane energy 2|p|²/m is 0.12 eV, as a mean over polarisations. The first transition at that point whose mean Kane energy is 1 eV or more lies 2.56 eV higher.", "Some polarisation reaches 1 per μm at 1.13 eV, and at 1.28 eV all of them do, a spread of 0.15 eV. The first polarisation lies along a and the last perpendicular to the ab plane, 89° apart.", "Up to 8 eV, the mean ε₂, smoothed by 0.1 eV, has peaks of 4.9 at 1.5 eV, 7.3 at 4.4 eV and 9.8 at 7.4 eV.", "Light of 589 nm lies above the direct gap, so the index there is the real part of a complex one, which we haven't tested and which can change fast with the wavelength. The mean index rises by 0.2187 from 656 to 486 nm, for an Abbe number of 6.0, which doesn't count, since the crystal absorbs at or near those wavelengths.", "Sunlight (AM1.5G) offers 44.4 mA/cm² above the band gap of 1.09 eV, of which a film 500 nm thick on a mirror, with no reflection at its front, absorbs 41.7. With only the radiative loss of a perfect absorber with that gap, a film's efficiency would be 30.5%. That is as uncertain as the absorption near the edge.", "The shift exceeds the gap that it corrects, so the strength of the absorption near the edge is uncertain. Where that absorption is strong, the index is uncertain too, even at long wavelengths. In a magnet one shift for all transitions is crude, and those within an ion's own shell, which colour many such crystals, are missing. With uranium, spin–orbit coupling could lower the edge by anything from almost nothing to about 1.2 eV, and no value from this spectrum is corrected for that. If p, d or f levels of uranium form a band edge, spin–orbit coupling mixes them, which can brighten a weak or forbidden transition, though not one that parity forbids, and can shrink the spread between polarisations. r²SCAN+rVV10 misplaces the f levels of Ce and uranium, so the transitions from or to them are unreliable.", "The remaining notes are on the crystal's structure and ground state.", "The magnetic order is undecided, since the lowest states are too close to rank with confidence.", "The gap depends on the order: in r²SCAN+rVV10 and on the same k-points, another state, with opposed spins and no net moment, has a gap that is 0.13 eV wider."]}, "run_times": {"this_property": ["HSE06 single point with band energies, 2 runs (12 atoms, 3×3×3 k-mesh, bands at 6 k-points, spin-polarised): 8.4 to 43 min each on 16 vCPUs (Intel Xeon).", "PBEsol+U single point, 2 runs (12 atoms, 8 k-points, spin-polarised): 32 s to 4.3 min each on 4 vCPUs (Intel Xeon).", "PBEsol+U search for the lowest filling of the orbitals (12 atoms, 8 k-points, spin-polarised, light settings): 4.7 min on 4 vCPUs (Intel Xeon).", "r²SCAN+rVV10 single point with independent-particle optics, with its SCF unconverged (12 atoms, 180 k-points, 95 empty bands, spin-polarised): 7.9 min on 16 vCPUs (Intel Xeon).", "r²SCAN+rVV10 single point with independent-particle optics, 2 runs (12 atoms, 180 k-points, spin-polarised): 2.3 min (1 k-point for the optics, 52 empty bands) and 21 min (95 empty bands, k·p interpolation between the k-points) on 16 vCPUs (Intel Xeon).", "Together these used 23 vCPU-hours."]}}